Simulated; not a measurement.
{"formula": "Rb3UPu3S8", "space_group": "R-3m", "property": "orbital make-up of the electronic states", "method": {"name": "r²SCAN+rVV10, with Löwdin's projections of the states", "program": "our DFT code", "known_error": "In our tests on 61 crystals, our DFT code and VASP agreed within 0.05 eV on a centre and 1 point on a share nine times in ten, but another choice of orbitals often changes a share by 10 to 60% of itself, and typically moves a centre by 0.1 eV, or by 0.3 for an early metal's d and 0.7 for a metal's p."}, "notes": ["Our DFT code projects the states on free atoms' orbitals, made orthogonal by Löwdin's method, and our own script averages over energy, so counts and shares are approximate.", "The remaining notes are on the crystal's structure and ground state.", "A partly filled 5f shell has several states in r²SCAN, and a calculation can end in one that is up to 0.1 eV per atom above the lowest, with another gap and another ranking of the magnetic orders.", "The ground state's moments on uranium and plutonium are the spins alone, without the orbital moments that spin–orbit coupling brings. The real moments on uranium and plutonium, and their order, may be quite different, or they may vanish.", "r²SCAN puts the filled 5f levels of uranium and plutonium too high and the empty ones too low, so the real gap may be much wider than r²SCAN's.", "r²SCAN+rVV10 can choose the wrong magnetic order, or give one to a crystal that really has none."], "caution": "The crystal's structure or ground state is in some doubt; see the notes after the results.", "values": {"filled_shells": null, "shares_of_the_band_edges_percent": null}, "structure": {"cell": {"a": 8.241, "c": 22.958}, "sites": [["Rb", "9d", 0.5, 0, 0.5], ["U", "3a", 0, 0, 0], ["Pu", "9e", 0.5, 0, 0], ["S", "6c", 0, 0, 0.2689], ["S", "18h", 0.1619, 0.8381, 0.0629]], "relaxed_in": "r²SCAN+rVV10", "starting_structure": "a calculated one from the Alexandria database"}, "ground_state": {"method": "r²SCAN+rVV10", "program": "our DFT code", "energy_above_hull_meV_per_atom": 6, "magnetic_order": "ferromagnetic", "kind_of_order_is_decided_in_this_method": false}, "notes_on_the_results": {"notes": ["A run for this analysis departs from the ground state's: the gap between the same k-points is 0.36 eV in place of 0.51. So one of the two isn't converged, or they are in different states. For that reason its figures, which follow, don't count as the crystal's values. Filled states per atom, of the shells that this analysis covers, with their centre, and in brackets their mean energies around the 10% and the 90% mark: Rb 4p, 6.0 electrons at −11.83 eV (−12.37 to −11.63); U 6d, 2.3 electrons at −5.16 eV (−13.09 to −2.90); U 5f, 2.8 electrons at −1.29 eV (−3.06 to −0.35); Pu 6d, 2.0 electrons at −5.28 eV (−13.06 to −2.76); Pu 5f, 5.3 electrons at −1.06 eV (−2.52 to −0.53); S 3p, 4.7 electrons at −3.23 eV (−4.29 to −2.41). Energies are from the valence-band top, and states are counted down to −12 eV, or −17 for Rb 4p, U 6d, Pu 6d and S 3p. A shell may have gaps between its marks, and a little weight in a distant band can pull either one far out. The d shells of U and Pu are wide enough to take in part of their neighbours' states, so their counts can be too high. The highest energy at which Rb 4p holds most of the states is −11.40 eV, and the next band begins 6.35 eV above that. In reality the 5f states of U and Pu are much changed by spin–orbit coupling and by correlation, which are left out, so their figures are only a rough guide.", "A run for this analysis departs from the ground state's: the gap between the same k-points is 0.36 eV in place of 0.51. So one of the two isn't converged, or they are in different states. For that reason its figures, which follow, don't count as the crystal's values. States within 0.3 eV of the valence-band top: 51% U 5f, 23% Pu 5f, 19% S 3p, 4% Pu 6d and 1% U 6d. The highest filled state itself is 47% U 5f, 28% S 3p and 24% Pu 5f. The d shell of Pu is wide enough to take in part of its neighbours' states, so its share can be too high. States within 0.3 eV of the conduction-band bottom: 63% Pu 5f, 25% U 5f, 6% S 3p, 4% Pu 6d and 1% U 6d. The lowest empty state itself is 48% U 5f, 41% Pu 5f, 5% S 3p and 5% Pu 6d. The analysis covers only U 6d, U 5f, Pu 6d, Pu 5f and S 3p, so any other shell, such as the s of Rb, U and Pu, counts among the other orbitals, however large its part. The other spin's edge lies 1.92 eV below the top and 1.05 eV above the bottom. The top and the bottom have the same spin. In reality the 5f states of U and Pu are much changed by spin–orbit coupling and by correlation, which are left out, so their figures are only a rough guide.", "The remaining notes are on the crystal's structure and ground state.", "A distortion to a lower symmetry shifts atoms by up to 0.02 Å, which is averaged out in the structure that is given."]}, "run_times": {"this_property": ["Our DFT code, r²SCAN+rVV10 single point with density of states, with its SCF unconverged, 2 runs (30 atoms, 256-point k-mesh for the density of states, spin-polarised): 11 min (48 k-points) and 29 min (108 k-points) on 16 vCPUs (Intel Xeon).", "Our DFT code, r²SCAN+rVV10 single point with density of states, 2 runs (30 atoms, 256-point k-mesh for the density of states, spin-polarised): 25 min (48 k-points) and 66 min (108 k-points) on 32 vCPUs (Intel Xeon).", "Together these used 59 vCPU-hours."]}}